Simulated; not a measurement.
{"film": "amorphous In–Ga–Zn oxide (In:Ga:Zn = 1:1:2)", "defect": "one H in an oxygen vacancy", "method": "Plane-wave PAW DFT in VASP 6.6.1, with the potentials In_d, Ga_d_GW, Zn, O and H, at 450 eV, in a periodic amorphous cell of about 72 metal atoms, made self-consistent at the one k-point (¼, ¼, ¼). Each run begins with a rough one in PBEsol, which in a charged cell gives a BRMIX warning, as it starts from neutral atoms. Every run is a single point at a structure that r²SCAN relaxed in our DFT code, in a cell that a learned potential had quenched. A defect's structure is a minimum from a search about one site. It needn't be the lowest there, nor its charge the stable one. The cell has one defect for about 100 O, and a uniform background cancels any charge. Its O are matched to the perfect film's by the least movement, which also names any vacant site, and a distance from the defect is from the nearest of that site and its H. r²SCAN and LAK are meta-GGAs, and HSE06 is a screened hybrid. A quadrupole coupling, as NMR sees it, is C_Q = eQV_zz/h, where V_zz is the largest principal value in size of the electric field gradient at the nucleus, with the atoms at rest and no spin. η is that tensor's asymmetry, from 0 to 1, and near 1 the sign of C_Q means little. Q is 2.85783 for ²H, −25.58 for ¹⁷O, 772 for ¹¹⁵In, 107 for ⁷¹Ga and 122 for ⁶⁷Zn, in mb (Pyykkö, Mol. Phys. 116, 1328, 2018), the last good to 8%. The cores are frozen, so their polarisation is left out. The atoms described are any H, any hydroxyl's O, the nearest metal to any H on metal and, where electrons are trapped, the nearby metal or pair of metals whose spheres gain most s electrons in r²SCAN. Beside an H, those must also match the metals that hold the electrons in our DFT code. If that leaves no O or no metal, the most changed one is added, which is that within 4 Å whose 1s level the defect moves most, up or down. In, Ga and Zn count as bonded to O within 2.65, 2.35 and 2.5 Å, and to H within 2.45, 2.2 and 2.25, and H to O within 1.3.", "film's_making": "The film is modelled by 8 cubic, periodic and stoichiometric cells of 162 atoms, with no surface and no hydrogen of their own. A learned potential cooled each from a melt, at 30 K/ps from 1,900 to 700 K, at no pressure. Most compositions were cooled more slowly, but those like this one then tend to crystallise. r²SCAN relaxed the cells to zero pressure, though a cube keeps a shear stress of about 1 GPa, and aged them: it put a vacancy (neutral, and +2) or a proton at each O, or a hydride beside each metal atom, relaxed, undid that and relaxed again, and kept any form that was over 0.04 eV lower with no O–O or metal–metal bond. A wider search can still find lower ones. A sputtered or ALD film isn't made so, and its structure may differ.", "known_errors": "Against PySCF's r²SCAN with all electrons in 11 small molecules, the gradients at In, Ga and Zn were on average 10 to 12% too small with the usual potentials, and 2 to 4% with semicore ones, which free the next s and p shells. With either they were about 4% too small at O, and 3% too large at H. In four cells of amorphous InGaZnO₄, semicore potentials raised In's by 10%, Ga's by 9% and Zn's by 4%. No value here is corrected for that. In five defects' cells with the usual potentials, a cutoff of 600 eV or four k-points moved an element's in r²SCAN by under 1% on average. No larger cell was tried, and no second code has repeated a film.", "lab_check": "Against seven measured couplings of Zn, Ga and O in crystalline oxides and hydroxides, r²SCAN's median miss was 20%, which misses our bar of 15%, LAK's 20% and HSE06's 18%. r²SCAN's were 20 to 26% too small at three Ga, 43% at the one Zn, and up to 17% too large at three O. With semicore potentials, which we tried afterwards, its median miss was 18%. We found none at In or H, or in a film.", "series": "Quadrupole couplings: single H atoms in oxygen vacancies in amorphous In–Ga–Zn oxide (In:Ga:Zn = 1:1:2)", "cell": {"name": "cell 7, site 125", "atoms_with_no_defect": "In18 Ga18 Zn36 O90", "side_Å": 12.91, "film's_density_g/cm³": 5.67}, "charge": "+1", "hydrogen_is": "H on metal", "metals_about_the_vacant_site_in_the_perfect_film": "InZn2", "atoms_within_4_Å_of_the_defect_or_described_below,_by_their_numbers_in_this_cell,_xyz_in_Å": "the vacant site: -0.66 0.11 0.48; H 161: 0.00 0.00 0.00; Zn 39: 1.12 -0.15 1.22; Zn 50: -0.68 -1.68 -0.04; O 120: -2.29 1.68 -0.42; O 159: 0.84 -2.11 1.29; O 157: -2.59 -1.75 0.44; In 2: -3.20 0.97 1.26; O 133: -1.52 2.51 2.02; O 90: 0.99 0.81 2.90; O 74: -1.29 -1.18 -2.60; Ga 29: -1.44 3.16 0.21; O 99: 3.13 -0.55 0.88; Ga 18: -0.49 1.83 3.41; O 93: -0.46 -3.41 -1.05; O 107: 1.47 -2.09 -2.74; O 151: 3.04 1.64 -1.61; Zn 68: -3.65 0.97 -1.75; Ga 25: -1.23 0.25 -3.68; Zn 53: -2.31 -0.95 3.84; Ga 31: -0.31 -2.68 -2.81; O 112: -3.77 -0.20 2.82; O 97: -0.16 3.82 -0.87; O 96: -1.79 -2.69 3.00; Ga 30: 3.92 0.41 -0.55", "nuclei": [{"nucleus": "²H of atom 161", "is": "an H on metal", "neighbours_(and_how_many_O_each_metal_has)": "Zn at 1.66 Å (3 O), Zn at 1.81 Å (3 O); nearest O at 2.61 and 2.87 Å", "C_Q_MHz": {"r²SCAN": 0.038, "LAK": 0.039, "HSE06": 0.039}, "η": {"r²SCAN": 0.9, "LAK": 0.89, "HSE06": 0.91}}, {"nucleus": "¹⁷O of atom 112", "is": "the most changed O within 4 Å", "neighbours_(and_how_many_O_each_metal_has)": "Zn at 1.93 Å (4 O), Zn at 1.96 Å (4 O), In at 2.03 Å (5 O)", "from_the_defect_Å": 3.91, "in_the_perfect_film": "Zn at 1.91 Å (4 O), Zn at 1.93 Å (4 O), In at 2.06 Å (5 O)", "moved_from_there_Å": 0.35, "in_the_perfect_film_in_r²SCAN": {"C_Q_MHz": 5.11, "η": 0.17}, "C_Q_MHz": {"r²SCAN": 4.81, "LAK": 4.54, "HSE06": 5.02}, "η": {"r²SCAN": 0.58, "LAK": 0.59, "HSE06": 0.61}}, {"nucleus": "⁶⁷Zn of atom 39", "is": "the nearest metal to an H on metal", "neighbours": "O at 1.94, 1.98 and 2.08 Å; H at 1.66 Å; nearest metal Zn at 2.68 Å", "from_the_defect_Å": 1.66, "in_the_perfect_film": "O at 1.94, 1.94, 1.97 and 2.20 Å; nearest metal Zn at 2.81 Å", "moved_from_there_Å": 0.19, "in_the_perfect_film_in_r²SCAN": {"C_Q_MHz": 29.8, "η": 0.32}, "C_Q_MHz": {"r²SCAN": 18.9, "LAK": 19.2, "HSE06": 19.7}, "η": {"r²SCAN": 0.58, "LAK": 0.59, "HSE06": 0.6}}], "other_atoms_within_4_Å": {"columns": "the atom (and its neighbours), its distance from the defect in Å, C_Q in MHz in the perfect film in r²SCAN, the same here in r²SCAN, LAK and HSE06, and η here in r²SCAN", "rows": ["Zn 50 (3 O and 1 H, was 4 O) 1.81 34.0 21.9 22.4 22.3 0.27", "O 120 (InGaZn, was InGaZn2) 2.44 3.14 4.67 4.34 4.90 0.74", "O 159 (In2Zn2) 2.61 -1.54 2.11 2.01 2.25 0.83", "O 157 (GaZn2, was InGaZn2) 2.68 -3.17 3.69 3.53 3.81 0.60", "In 2 (5 O) 2.80 323 -421 -417 -451 0.30", "O 133 (In2Ga2, was InGa2) 2.98 4.36 -3.30 -3.06 -3.43 0.46", "O 90 (Ga2Zn) 3.01 5.00 5.45 5.06 5.66 0.06", "O 74 (Ga2) 3.14 4.47 4.63 4.31 4.81 0.91", "Ga 29 (4 O) 3.16 27.1 30.9 30.8 32.0 0.68", "O 99 (In2GaZn) 3.30 -2.05 -2.39 -2.35 -2.44 0.23", "Ga 18 (4 O) 3.41 -7.1 -8.9 -8.8 -9.3 0.44", "O 93 (Ga2Zn2) 3.60 -1.12 -1.35 -1.33 -1.43 0.57", "O 107 (Ga2Zn) 3.75 4.67 4.51 4.18 4.71 0.38", "O 151 (Ga2Zn) 3.81 5.37 5.55 5.19 5.73 0.78", "Zn 68 (4 O) 3.83 55.0 48.5 49.3 48.5 0.17", "Ga 25 (4 O) 3.89 27.4 28.4 28.4 29.9 0.48", "Zn 53 (4 O) 3.89 34.9 31.1 31.7 31.3 0.34", "Ga 31 (4 O) 3.89 -18.7 -18.3 -18.2 -19.1 0.93", "O 97 (InGaZn) 3.92 5.18 5.43 5.13 5.57 0.33", "O 96 (InGaZn2) 3.94 -3.14 -3.01 -2.88 -3.14 0.75", "Ga 30 (4 O) 3.98 -10.6 11.9 11.9 12.5 0.75"]}, "run_times": ["r²SCAN ground state, with core levels and field gradients, in VASP, 2 runs (162 atoms): 710 to 844 s each on 16 vCPUs (AMD EPYC).", "LAK ground state, with core levels and field gradients, in VASP (162 atoms): 793 s on 16 vCPUs (AMD EPYC).", "HSE06 ground state, with core levels and field gradients, in VASP (162 atoms): 2,850 s on 16 vCPUs (AMD EPYC)."]}